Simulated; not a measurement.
{"formula": "Sr3Al2As4", "space_group": "C2/c", "property": "point defect", "of": {"defect": "O on As's site", "site": ["As", "8f", 0.159, 0.0822, 0.5741]}, "method": {"name": "r²SCAN+rVV10 supercell at one k-point, searched from several starting structures in PBEsol, corrected for its size, and set against HSE06's band edges", "program": "VASP 6.6.1, with our DFT code for the band edges and the permittivity, and pydefect 0.10.1 for the correction", "known_error": "Twenty donors' levels were 0.15 eV from measured ones on average, but the seven deeper than 0.1 eV were 0.4 off and the worst 1.4; formation energies were 0.5 eV off for Schottky and Frenkel pairs, nearly all in halides, and a like calculation of neutral oxygen vacancies was 0.8 eV off."}, "notes": ["Charges from +1 to −1 were calculated, in a supercell of 54 atoms whose images lie 10.4 Å apart. There, at one mean-value k-point, away from Γ, VASP relaxed eleven defect structures with PBEsol, and then, with r²SCAN+rVV10, the best at each charge that the defect held. A relaxation stops, often at its first step in the second functional, once it is predicted to gain under 4 meV more in the first or 8 meV in the second, and that gain is counted. One that runs out of steps may have up to 50 meV left. The size correction (after Kumagai and Oba) uses a static permittivity of 13.6 to 17.4 by axis. Of two sites it is on the one that is lowest at a charge of +1, by 0.31 eV in PBEsol. Its other charges were started only there, and on another site its levels may differ.", "O₂ is taken as no richer than at 1000 K and 1 bar, and all else is at 0 K.", "Only the nearest neighbours are listed, so longer bonds may be left out.", "The remaining notes are on the crystal's structure and ground state.", "The gap in r²SCAN+rVV10 is typically 20 to 30% too narrow, by our tests."], "caution": "Some of these results are doubtful; see the notes after them.", "values": {"host_band_gap_eV": 1.78, "stable_charges": [1, -1], "further_charges_may_be_stable": true, "transition_levels": [{"charges": "+1/-1", "above_valence_band_eV": 1.33, "below_conduction_band_eV": 0.44}], "formation_energy_with_fermi_level_at_valence_band_top_eV": {"+1": 0.77, "-1": 3.43}, "formation_energy_with_fermi_level_in_mid_gap_eV": 1.66, "growth_for_these_energies": {"favours_the_defect": "most", "chemical_potentials_from_elements_at_0_K_eV": {"O": -5.62, "As": -1.59}, "in_equilibrium_with": ["elemental Al", "solid Sr₃AlAs₃ from the Materials Project", "solid SrAl₁₂O₁₉ from the Materials Project"]}}, "structure": {"cell": {"a": 13.5, "b": 10.442, "c": 6.806, "beta": 90.48}, "sites": [["Sr", "4e", 0, 0.0982, 0.25], ["Sr", "8f", 0.1221, 0.3704, 0.5381], ["Al", "8f", 0.205, 0.1234, 0.9189], ["As", "8f", 0.116, 0.3245, 0.0245], ["As", "8f", 0.159, 0.0822, 0.5741]], "relaxed_in": "r²SCAN+rVV10", "starting_structure": "a calculated one from the Materials Project"}, "ground_state": {"method": "r²SCAN+rVV10", "program": "our DFT code", "energy_above_hull_meV_per_atom": 0, "magnetic_order": "none"}, "notes_on_the_results": {"notes": ["Aligned by the mean electrostatic potential, HSE06's valence-band top lies 0.19 eV below r²SCAN+rVV10's, and its conduction-band bottom 0.12 eV above r²SCAN+rVV10's, whose gap is 1.46 eV with the supercell's settings. Unless it is said below, a deep level stays put while those edges move, so its depth changes by that edge's shift.", "The level (+1/−1) is where those two charges cross, but the charge 0 may be stable between them, since the search for a trapped electron found only one that has at most a quarter of its orbital on any one atom, and whose depth this method can't give. The charge of −1 may not be stable at all, since the state at a charge of 0 may lie lower.", "At a charge of +1, it has 2 Al at 1.83 Å and 2 Sr at 2.85 to 3.12 Å, where As had 2 Al at 2.47 Å and 4 Sr at 3.06 to 3.10 Å (of which 2 Sr are now 3.66 to 3.86 Å away), and lies 0.7 Å off the site. At a charge of −1, it has 1 Al at 1.74 Å and 2 Sr at 2.35 to 2.41 Å, where As had 2 Al at 2.47 Å and 4 Sr at 3.06 to 3.10 Å (of which 2 Sr are now 3.57 Å away and 1 Al is now 3.41 Å away), and lies 1.1 Å off the site, and one Sr atom has moved 0.7 Å towards the defect's site.", "These further numbers aren't settled. A state at a charge of 0 isn't counted, since a carrier might trap itself more deeply. If it is counted, then by r²SCAN+rVV10's own states, at +1, 0 and −1, the metastable (+1/0) lies 0.42 eV below the conduction-band bottom. At a charge of 0 the search for a trapped electron found one that is bound by 0.22 eV, but only 21% of it lies on its leading atom. The distortion that traps the electron costs 0.92 eV, so that its light would peak at 0.64 eV."]}, "run_times": {"this_property": ["Our DFT code, r²SCAN single point (18 atoms, 24 k-points): 7 s on 4 vCPUs (AMD EPYC).", "Our DFT code, r²SCAN single point (18 atoms, 90 k-points): 14 s on 16 vCPUs (AMD EPYC).", "Our DFT code, r²SCAN single point with band energies (18 atoms, 24 k-points, bands at 64 k-points): 16 s on 16 vCPUs (AMD EPYC).", "Our DFT code, r²SCAN single point with band energies, 2 runs (18 atoms): 12 s (24 k-points, bands at 5 k-points) and 27 s (50 k-points, bands at 4 k-points) on 4 vCPUs (AMD EPYC).", "Our DFT code, HSE06 single point with band energies (18 atoms, 36 k-points, bands at 1 k-point): 2.2 min on 32 vCPUs (AMD EPYC).", "Our DFT code, r²SCAN DFPT Γ-point phonons, permittivity and Born charges with their ground state (18 atoms, 30 k-points, further k-points of its own for the field's response): 7.4 min on 16 vCPUs (Intel Xeon).", "pydefect, finite-size charge corrections, 14 runs: 2 to 3 s each on 4 vCPUs, summing to 36 s.", "Its runs, timed or not, include those on the perfect crystal, and any on an element, but not those behind its hull of competing phases."]}}